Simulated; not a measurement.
{"formula": "MgAu2Ga", "space_group": "P6_3/mmc", "property": "Bader charges", "method": {"name": "r²SCAN, with Bader's analysis of the density", "program": "our DFT code", "known_error": "In our tests on over 100 crystals, our DFT code's and VASP's mean charges of an element differed by 0.01 e in the median, and by about 0.3 e at most, in perchlorates, where our DFT code's match a calculation with all the electrons."}, "notes": ["A Bader charge is not an oxidation state: in a salt it's usually smaller, and in an alloy it also counts how the atoms share the space.", "Our own script averages the atoms' charges, and gives any maximum of the density on a bond between two like atoms of a non-metal or metalloid to those atoms.", "Electrons between the atoms, as in an electride, count as an atom's unless the density has a maximum there.", "The values leave out spin–orbit coupling."], "structure": {"cell": {"a": 4.387, "c": 8.68}, "sites": [["Mg", "2c", "1/3", "2/3", 0.25], ["Au", "4f", "1/3", "2/3", 0.5896], ["Ga", "2a", 0, 0, 0]], "relaxed_in": "r²SCAN", "starting_structure": "a measured one from the Crystallography Open Database"}, "values": {"mean_charges_e": {"Mg": 1.64, "Au": -1.09, "Ga": 0.54}, "mean_basin_volumes_Å3": {"Mg": 6.2, "Au": 25.5, "Ga": 15.2}}, "ground_state": {"method": "r²SCAN", "program": "our DFT code", "energy_above_hull_meV_per_atom": 0, "magnetic_order": "none"}, "run_times": {"this_property": ["Our DFT code, r²SCAN single point with Bader charges (8 atoms, 726 k-points): 11 s on 4 vCPUs (AMD EPYC)."]}}